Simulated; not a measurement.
{"formula": "Dy3CoGaSe7", "space_group": "P6_3", "property": "surface energy and band edges", "of": {"face": "(0 0 0 1)", "terminations": ["half a plane of Se, with 3 Se at 1.11 Å and 3 Dy at 1.71 Å beneath it as cut", "half a plane of Se, with Se at 0.17 Å beneath it as cut"]}, "method": {"name": "r²SCAN on a slab", "program": "our DFT code"}, "notes": ["The cut leaves half of one plane on each side, and a face that ends in a whole plane can have very different values.", "The slab's two sides differ, so its energy and stress are their means, and any pair of numbers is in the order of the terminations.", "The slab is bare and stoichiometric. A learned potential (PET-OMat) chose its cut and starting positions, from which r²SCAN relaxed it, with its middle held.", "The remaining notes are on the crystal's structure and ground state.", "Dy is calculated as trivalent, with its 4f electrons held in the core, so their moment and levels are left out. Its PAW file is pslibrary's, regenerated with an added f projector that was set by agreement with VASP.", "r²SCAN can choose the wrong magnetic order, or give one to a crystal that really has none."], "caution": "Some of these results are doubtful; see the notes after them.", "structure": {"cell": {"a": 10.004, "c": 6.445}, "sites": [["Dy", "6c", 0.1577, 0.3764, 0], ["Co", "2a", 0, 0, 0.331], ["Ga", "2b", "1/3", "2/3", 0.4226], ["Se", "2b", "1/3", "2/3", 0.7919], ["Se", "6c", 0.085, 0.5651, 0.2653], ["Se", "6c", 0.1053, 0.2383, 0.5927]], "relaxed_in": "r²SCAN", "starting_structure": "a calculated one from the Materials Project", "slab": {"atoms": 96, "thickness_A": 12.9, "surface_cell": {"a": 10.0, "b": 17.33, "gamma": 90.1}}}, "values": {"mean_surface_energy_J_per_m2": null, "ionisation_energy_eV": null, "electron_affinity_eV": null}, "ground_state": {"method": "r²SCAN", "program": "our DFT code", "energy_above_hull_meV_per_atom": 42, "magnetic_order_without_4f_moments": "antiferromagnetic"}, "notes_on_the_results": {"notes": ["The slab, or the cell that it's set against, may not have kept the crystal's state of spins and orbitals. More than 3.5 Å below the face, neighbouring atoms move 0.5 Å against each other as the slab relaxes, so it may no longer be a piece of this crystal. So its figures are unreliable, and none is given as a value.", "The cut breaks 8.7 Dy–Se (2.88 to 3.15 Å), 3.5 Co–Se (2.57 to 2.59 Å) and 2.9 Ga–Se (2.38 to 2.39 Å) bonds per nm², for the two new faces together.", "The remaining notes are on the crystal's structure and ground state.", "In its magnetic order, a distortion shifts atoms by up to 0.06 Å, which is averaged out in the structure that is given.", "Without a U, the gap in r²SCAN of a compound with moments on an open d shell can be several times too narrow."], "on_the_method": {"known_error": "None applies, since it gives no value."}}, "run_times": {"this_property": ["The learned potential PET-OMat, first guess at the structure, which DFT may not use (48 atoms): 8 s on 4 vCPUs (AMD EPYC).", "The learned potential PET-OMat, screening and relaxations of candidate slabs, 3 runs (at most 96 atoms): from 2.0 min (1 face) to 5.1 min (8 faces) on 16 vCPUs, summing to 9.5 min.", "Our DFT code, r²SCAN relaxation in a fixed cell, 6 runs (spin-polarised, cell with vacuum): from 6.7 min (48 atoms, 12 k-points, 7 steps) to 28 min (96 atoms, 6 k-points, 8 steps) on 16 vCPUs (Intel Xeon), summing to 91 min.", "Our DFT code, r²SCAN relaxation in a fixed cell, 2 runs (144 atoms, spin-polarised, cell with vacuum): 28 min (4 k-points, 7 steps) and 51 min (8 k-points, 6 steps) on 32 vCPUs (Intel Xeon).", "Our DFT code, r²SCAN single point, 16 runs (spin-polarised): from 92 s (48 atoms, 6 k-points, cell with vacuum) to 33 min (144 atoms, 6 k-points, cell with vacuum) on 16 vCPUs, summing to 2.7 h.", "Our DFT code, r²SCAN single point, 5 runs (144 atoms, spin-polarised, cell with vacuum): from 20 min (15 k-points) to 54 min (24 k-points) on 32 vCPUs (Intel Xeon), summing to 2.9 h.", "Our DFT code, r²SCAN single point with band energies, 4 runs (spin-polarised): from 31 s (48 atoms, 6 k-points, bands at 1 k-point) to 23 min (96 atoms, 15 k-points, bands at 17 k-points, cell with vacuum) on 16 vCPUs (Intel Xeon), summing to 41 min.", "Our DFT code, r²SCAN single point with band energies (144 atoms, 15 k-points, bands at 10 k-points, spin-polarised, cell with vacuum): 41 min on 32 vCPUs (AMD EPYC).", "Our DFT code, HSE06 single point with band energies, 2 runs (48 atoms, 4 k-points, bands at 3 k-points, spin-polarised): 83 min to 4.2 h each on 32 vCPUs (AMD EPYC).", "Our DFT code, PBEsol+U single point, 2 runs (48 atoms, 4 k-points, spin-polarised): 26 to 62 s each on 16 vCPUs (AMD EPYC).", "Our DFT code, PBEsol+U search for the lowest filling of the orbitals (48 atoms, 4 k-points, spin-polarised, light settings): 8.4 min on 16 vCPUs (AMD EPYC).", "Our DFT code, HSE06 single point, 2 runs (48 atoms, 6 k-points, spin-polarised, cell with vacuum): 5.0 to 6.7 h each on 32 vCPUs (Intel Xeon).", "Our DFT code, HSE06 single point, with its SCF unconverged (48 atoms, 6 k-points, spin-polarised, cell with vacuum): 17 min on 32 vCPUs (Intel Xeon).", "Together these used 804 vCPU-hours.", "These runs were for 6 cuts of its faces together."]}}